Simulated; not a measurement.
{"formula": "Rb2AgNp3O12", "space_group": "R-3m", "property": "band gap", "method": {"name": "HSE06, without phonons or spin–orbit coupling, but for the values that name the coupling", "program": "dft", "known_error": "In our three tests on gaps that end in an empty f level, HSE06 without spin–orbit coupling lay 0 to 1.1 eV above the measured optical gap."}, "notes": ["If this gap lies between the filled and the empty d levels of Ag, excitations within that shell can absorb light far below it.", "HSE06's band edges were sought on its k-mesh, at points where the ground state's bands lie at or near their edges, and where its own levels pointed to a narrower gap. So a place that symmetry doesn't fix is usually taken from those bands, and is only rough.", "The change that spin–orbit coupling makes to the gap is from HSE06 made self-consistent with it.", "Coordinates of k are in the reciprocal axes of the conventional cell."], "values": {"band_gap_eV": 2.53, "gap_type": "indirect", "valence_top_at": "near k = (0.39, 0.2, 0.44)", "conduction_bottom_at": "Γ", "least_direct_gap_eV": 2.61, "least_direct_gap_at": "zone-boundary point k = (0, 0, 1.5)", "band_gap_with_spin_orbit_eV": 2.1, "gap_type_with_spin_orbit": "indirect, but nearly direct", "least_direct_gap_with_spin_orbit_eV": 2.12}, "structure": {"cell": {"a": 8.03, "c": 17.025}, "sites": [["Rb", "6c", 0, 0, 0.3853], ["Ag", "3a", 0, 0, 0], ["Np", "9d", 0.5, 0, 0.5], ["O", "18h", 0.1283, 0.8717, 0.1714], ["O", "18h", 0.1605, 0.8395, 0.9407]], "relaxed_in": "r²SCAN", "starting_structure": "a calculated one from the Alexandria database"}, "ground_state": {"method": "r²SCAN", "program": "dft", "energy_above_hull_meV_per_atom": 53, "band_gap_eV": 1.12, "band_gap_with_spin_orbit_eV": 0.63, "magnetic_order": "none"}, "run_times": {"this_property": ["HSE06 single point with band energies, 2 runs (18 atoms): 63 s (16 k-points, bands at 2 k-points) and 1.8 min (4×4×4 k-mesh, bands at 1 k-point) on 16 vCPUs (Intel Xeon).", "HSE06+SOC single point with band energies (18 atoms, 16 k-points, bands at 2 k-points): 4.6 min on 32 vCPUs (Intel Xeon).", "Together these used 3.2 vCPU-hours."]}}